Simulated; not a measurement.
{"formula": "C14H13NO2", "space_group": "P-1", "property": "electric field gradients and quadrupole couplings", "method": {"name": "r²SCAN+rVV10", "program": "dft", "known_error": "In our tests on 74 crystals, 83 quadrupole couplings of various elements lay typically 10% from the measured ones, and within 25% four times in five, though small ones can be far off."}, "notes": ["The gradients are for atoms at rest. Vzz is the tensor's principal value of largest size. A coupling is the size of eQVzz/h, for the isotope's tabulated quadrupole moment Q (Stone, IAEA, INDC(NDS)-0833, 2021). A site's number counts its element's sites in the structure's order.", "Our tests had no ²H, and no ¹⁴N in a molecule. Where water or a CH₃, NH₃ or NH₄ group turns, a measured coupling is an average, and can be far smaller.", "The remaining notes are on the crystal's structure and ground state.", "In a crystal of molecules, the gap in r²SCAN+rVV10 was typically 35 to 45% narrower than by G₀W₀ in our tests."], "caution": "Some of these results are doubtful; see the notes after them.", "values": {"sites": {"C1": {"Vzz_1e21_V_per_m2": -0.97, "asymmetry": 0.37}, "C2": {"Vzz_1e21_V_per_m2": 2.89, "asymmetry": 0.09}, "C3": {"Vzz_1e21_V_per_m2": 2.52, "asymmetry": 0.22}, "C4": {"Vzz_1e21_V_per_m2": -2.82, "asymmetry": 0.77}, "C5": {"Vzz_1e21_V_per_m2": -2.78, "asymmetry": 0.07}, "C6": {"Vzz_1e21_V_per_m2": 2.73, "asymmetry": 0.33}, "C7": {"Vzz_1e21_V_per_m2": 0.65, "asymmetry": 0.36}, "C8": {"Vzz_1e21_V_per_m2": 3.58, "asymmetry": 0.23}, "C9": {"Vzz_1e21_V_per_m2": 3.38, "asymmetry": 0.93}, "C10": {"Vzz_1e21_V_per_m2": 1.74, "asymmetry": 0.49}, "C11": {"Vzz_1e21_V_per_m2": 2.21, "asymmetry": 0.34}, "C12": {"Vzz_1e21_V_per_m2": 2.65, "asymmetry": 0.19}, "C13": {"Vzz_1e21_V_per_m2": 2.22, "asymmetry": 0.13}, "C14": {"Vzz_1e21_V_per_m2": 3.71, "asymmetry": 0.06}, "H1": {"Vzz_1e21_V_per_m2": 2.76, "asymmetry": 0.03, "isotope": "2H", "quadrupole_coupling_size_MHz": 0.191, "highest_NQR_line_MHz": 0.145}, "H2": {"Vzz_1e21_V_per_m2": 2.82, "asymmetry": 0.06, "isotope": "2H", "quadrupole_coupling_size_MHz": 0.195, "highest_NQR_line_MHz": 0.149}, "H3": {"Vzz_1e21_V_per_m2": 2.87, "asymmetry": 0.06, "isotope": "2H", "quadrupole_coupling_size_MHz": 0.199, "highest_NQR_line_MHz": 0.152}, "H4": {"Vzz_1e21_V_per_m2": 2.77, "asymmetry": 0.03, "isotope": "2H", "quadrupole_coupling_size_MHz": 0.191, "highest_NQR_line_MHz": 0.145}, "H5": {"Vzz_1e21_V_per_m2": 2.84, "asymmetry": 0.05, "isotope": "2H", "quadrupole_coupling_size_MHz": 0.196, "highest_NQR_line_MHz": 0.149}, "H6": {"Vzz_1e21_V_per_m2": 2.92, "asymmetry": 0.08, "isotope": "2H", "quadrupole_coupling_size_MHz": 0.202, "highest_NQR_line_MHz": 0.156}, "H7": {"Vzz_1e21_V_per_m2": 3.25, "asymmetry": 0.21, "isotope": "2H", "quadrupole_coupling_size_MHz": 0.224, "highest_NQR_line_MHz": 0.18}, "H8": {"Vzz_1e21_V_per_m2": 2.83, "asymmetry": 0.04, "isotope": "2H", "quadrupole_coupling_size_MHz": 0.196, "highest_NQR_line_MHz": 0.148}, "H9": {"Vzz_1e21_V_per_m2": 2.34, "asymmetry": 0.18, "isotope": "2H", "quadrupole_coupling_size_MHz": 0.162, "highest_NQR_line_MHz": 0.129}, "H10": {"Vzz_1e21_V_per_m2": 2.87, "asymmetry": 0.07, "isotope": "2H", "quadrupole_coupling_size_MHz": 0.198, "highest_NQR_line_MHz": 0.152}, "H11": {"Vzz_1e21_V_per_m2": 2.88, "asymmetry": 0.07, "isotope": "2H", "quadrupole_coupling_size_MHz": 0.199, "highest_NQR_line_MHz": 0.152}, "H12": {"Vzz_1e21_V_per_m2": 2.84, "asymmetry": 0.04, "isotope": "2H", "quadrupole_coupling_size_MHz": 0.196, "highest_NQR_line_MHz": 0.149}, "H13": {"Vzz_1e21_V_per_m2": 2.9, "asymmetry": 0.07, "isotope": "2H", "quadrupole_coupling_size_MHz": 0.2, "highest_NQR_line_MHz": 0.153}, "O1": {"Vzz_1e21_V_per_m2": 12.9, "asymmetry": 0.22, "isotope": "17O", "quadrupole_coupling_size_MHz": 7.96, "highest_NQR_line_MHz": 2.36}, "O2": {"Vzz_1e21_V_per_m2": -12.2, "asymmetry": 0.62, "isotope": "17O", "quadrupole_coupling_size_MHz": 7.55, "highest_NQR_line_MHz": 2.13}, "N": {"Vzz_1e21_V_per_m2": -8.41, "asymmetry": 0.41, "Vzz_axis": "at 88° to the line to its nearest atom, an H", "isotope": "14N", "quadrupole_coupling_size_MHz": 4.16, "highest_NQR_line_MHz": 3.54}}}, "structure": {"cell": {"a": 6.319, "b": 7.143, "c": 13.349, "alpha": 90.71, "beta": 93.15, "gamma": 113.14}, "sites": [["C", "2i", -0.0007, 0.3659, 0.1131], ["C", "2i", 0.0225, 0.9348, 0.668], ["C", "2i", 0.0323, 0.0986, 0.7276], ["C", "2i", 0.0333, 0.5058, 0.8118], ["C", "2i", 0.1401, 0.8253, 0.2846], ["C", "2i", 0.1589, 0.1606, 0.4043], ["C", "2i", 0.1643, 0.3374, 0.4677], ["C", "2i", 0.1842, 0.8172, 0.918], ["C", "2i", 0.2175, 0.4221, 0.066], ["C", "2i", 0.2529, 0.5665, 0.7739], ["C", "2i", 0.3226, 0.92, 0.3561], ["C", "2i", 0.3321, 0.0861, 0.4143], ["C", "2i", 0.3984, 0.8732, 0.8803], ["C", "2i", 0.4315, 0.7441, 0.8089], ["H", "2i", 0.0102, 0.2938, 0.5103], ["H", "2i", 0.1561, 0.8761, 0.6795], ["H", "2i", 0.1695, 0.1635, 0.786], ["H", "2i", 0.1687, 0.4641, 0.4213], ["H", "2i", 0.1536, 0.9144, 0.9733], ["H", "2i", 0.2815, 0.4728, 0.7164], ["H", "2i", 0.3003, 0.6856, 0.1962], ["H", "2i", 0.3143, 0.3925, 0.5213], ["H", "2i", 0.3766, 0.3497, 0.9647], ["H", "2i", 0.4599, 0.8648, 0.364], ["H", "2i", 0.4783, 0.1598, 0.4678], ["H", "2i", 0.4005, 0.2162, 0.2206], ["H", "2i", 0.4615, -0.0139, 0.0938], ["O", "2i", 0.2208, 0.2953, 0.9942], ["O", "2i", 0.391, 0.5795, 0.0905], ["N", "2i", 0.1466, 0.6674, 0.2233]], "relaxed_in": "r²SCAN+rVV10", "starting_structure": "a measured one from the Crystallography Open Database"}, "ground_state": {"method": "r²SCAN+rVV10", "program": "dft", "energy_above_hull_meV_per_atom": 152, "magnetic_order": "none"}, "notes_on_the_results": {"notes": ["By Löwdin's projections, N's p orbital along the axis of Vzz holds 1.63 electrons, and the two across it 1.23 each on average. These counts move charge from anions to cations, so they compare only between sites with like neighbours, and to about 0.03 electron. In our tests such counts followed large changes of a gradient, but not always those of about 10%.", "Where the asymmetry is near 1, Vzz's sign and axis say little.", "The remaining notes are on the crystal's structure and ground state.", "Its volume ends 8% smaller than in the measured structure from which it began. The calculation leaves out thermal and zero-point expansion."]}, "run_times": {"this_property": ["r²SCAN+rVV10 single point with electric field gradients (60 atoms, 90 k-points): 21 s on 16 vCPUs (AMD EPYC).", "r²SCAN+rVV10 single point (60 atoms, 90 k-points): 30 s on 16 vCPUs (AMD EPYC).", "Together these used 14 vCPU-minutes."]}}